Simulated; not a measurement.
{"formula": "La4BiAs2P", "space_group": "P2/m", "property": "optical response and colour of a metal", "method": {"name": "r²SCAN+rVV10", "program": "dft", "known_error": "In our tests on 21 metals, its reflectance near 633 nm missed the measured one by 4 percentage points in the median, but by 19 to 28 in copper, TiN and AuAl₂, and in an earlier test by 38 in VN."}, "notes": ["The spectrum is that of independent particles, without local fields or spin–orbit coupling. The free electrons' damping isn't calculated, but taken as 0.1 eV. The transitions between bands are smeared by 0.1 eV, and their lifetimes, which would smooth peaks and dips, are left out.", "A reflectance is a flat surface's at normal incidence, and the colour is that of its mirror reflection in daylight. They and ε are means over polarisations. The film is free-standing and has that mean ε, and the sunlight is AM1.5G. The sphere is far smaller than the wavelength, and a value for a range is a mean over photon energy. The dip is the lowest clear local minimum from 390 to 750 nm, and its place is only rough.", "r²SCAN+rVV10 misplaces the f levels of La, so the transitions from or to them are unreliable."], "caution": "Some of these results are doubtful; see the notes after them.", "structure": {"cell": {"a": 7.662, "b": 4.418, "c": 7.68, "beta": 109.41}, "sites": [["La", "2m", 0.2524, 0, 0.7407], ["La", "2n", 0.2602, 0.5, 0.2641], ["Bi", "1a", 0, 0, 0], ["As", "1e", 0.5, 0.5, 0], ["As", "1g", 0.5, 0, 0.5], ["P", "1f", 0, 0.5, 0.5]], "relaxed_in": "r²SCAN+rVV10", "starting_structure": "a calculated one from the Alexandria database"}, "values": {"unscreened_plasma_energy_of_free_electrons_eV": null, "polarisation_of_plasmon_and_onset": "none, as they are those of the mean ε", "lowest_plasmon_eV": null, "interband_onset_eV": null, "reflectance_percent": {"450 nm": 37, "550 nm": 30, "633 nm": 33, "650 nm": 34}, "permittivity_at_633_nm": {"ε1": 7.6, "ε2": 8.4}, "dip_in_reflectance": {"wavelength_nm": 540, "reflectance_percent": 30}, "interband_ε2": {"0.5 eV": 8.7, "0.75 eV": 11, "1 eV": 10, "1.25 eV": 9.6, "1.5 eV": 9.7, "2 eV": 8.2, "3 eV": 9.8, "5 eV": 8.2}, "colour_CIELAB": {"L*": 63, "a*": 5, "b*": -6, "C*": 8}, "sunlight_absorbed_by_an_opaque_piece_percent": 64, "daylight_through_a_10_nm_film_percent": 48, "width_of_hyperbolic_range_eV": 0.0, "absorption_of_a_small_sphere_in_water_um2_per_um3": {"400 to 700 nm": 10, "700 to 1350 nm": 4.9}, "mean_interband_ε2_from_800_to_2500_nm": 10}, "ground_state": {"method": "r²SCAN+rVV10", "program": "dft", "energy_above_hull_meV_per_atom": 47, "magnetic_order": "none"}, "notes_on_the_results": {"notes": ["In this method it is a semimetal, whose few free carriers depend on how the Fermi level is smeared. Their plasma energy comes out about 0.7 eV, which is too rough to count as a value, and the plasmon gets none either.", "Up to 8 eV, the mean ε₂ of the transitions between bands has local peaks of 11 at 0.8 eV, 11 at 4.1 eV and 9.6 at 5.8 eV. It is already over 1 at 0.3 eV, the lowest energy that is looked at, so no onset is given.", "At 633 nm, depending on the polarisation, the reflectance runs from 32 to 35%, a contrast of 3 points.", "Between 0.5 and 5 eV, a small sphere of it in water absorbs with its most prominent peak at 2.12 eV, where its cross-section for each volume is 9.8 μm² per μm³ and ε is 7.5 + 8.6i for the polarisation that absorbs most. By 5 eV that cross-section has risen further, to 46. The sphere's plasmon needs ε₁ near −3.5 and a small ε₂.", "The remaining notes are on the crystal's structure and ground state.", "The ground state's bands, in r²SCAN+rVV10, touch or overlap only slightly, and that functional can close a real gap.", "Spin–orbit coupling takes the ground state's density of states at the Fermi level from 0.04 to 0.07 per eV per atom."]}, "run_times": {"this_property": ["r²SCAN+rVV10 single point with independent-particle optics (8 atoms, 250 k-points, 164 bands, k·p interpolation between the k-points): 47 s on 16 vCPUs (AMD EPYC)."]}}